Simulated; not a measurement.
{"step": "AlH2(Cp)* → AlH2* + (Cp)*", "abbreviations": {"Cp": "cyclopentadienyl, C5H5"}, "face": "Al₃Ti(110)", "about": "Part of a network of reactions for the thermal atomic layer deposition of Al3Ti on itself. The slab was cut from the crystal at rev-vdW-DF2's lattice (a = 3.833, c = 8.610 Å), and is 8.1 Å thick, with its lowest 57% of atoms held and Al outermost. In rev-vdW-DF2 it had the lowest surface energy of 23 endings of 9 low-index faces that aren't polar, each in its smallest cell, at chemical potentials midway between those of the film's equilibria with its two neighbouring solids. In rev-vdW-DF2's tests of this slab with Cl, CO and an adatom, a finer k-mesh than the energies' moved an energy of adsorption by up to 0.03 eV (1.9%), a wider cell (where the site was the same) by 0.007 eV (0.5%), and more held layers by 0.07 eV (4.5%), where the percentages are of those energies' mean size.", "method": "Plane-wave PAW DFT in our DFT code. rev-vdW-DF2 made the structures and vibrations, from starts that learned potentials proposed, and r²SCAN+rVV10, optB88-vdW and RPBE are single points on those structures. optB88-vdW is close kin to rev-vdW-DF2, so their agreement shows little, and RPBE has no dispersion, so it binds large fragments too weakly. A star marks what is adsorbed. Each fragment is alone in its cell on a clean face, where a film that grows is crowded and rough. Energies are electronic, with no zero-point energy unless they say so. The slab is Al66Ti18, with its lowest 48 atoms held, in a cell of 1.40 nm² by 25 Å, with a dipole correction. Its k-mesh is 2×2 shifted for structures and 3×3 shifted for energies, which are extrapolated from a Gaussian smearing of 0.2 eV. Each energy had a search for lower electronic states. rev-vdW-DF2's also tested for a magnet, and the other methods have spin only where it found one. Wavenumbers are with the slab held still, so by the reduced mass the stretch of a bond to one of its atoms is too low, by up to about half where that atom is much the lighter. Reactants and products are each at their lowest found, and apart, from runs that aren't among those timed here. Free molecules and solids were relaxed in rev-vdW-DF2 too, in cells and meshes of their own, and each method has one cutoff for them and the slab. Atoms count as bonded within 1.22 times the sum of their covalent radii plus 0.1 Å, and hollows of different stacking aren't told apart.", "search": "The learned potential PET-MAD began 64 scans, and refined the lowest, which it also tried at 24 other places. Another learned potential climbed from 32 copies of the lowest tops. DFT tried 3 of the lowest paths, and a lower one may exist. Moves between sites and conformers are taken to be faster than the step. One calculator jumped between all these structures, which is the likely cause of any warning on its trajectory's energy.", "known_errors": ["Against 15 barriers of small molecules on Ru, Rh, Ir and NiAl, derived from measurements (three are those of functionals that match molecular beams, one of them RPBE), the mean absolute error was 0.41 eV (46% of the mean size) in rev-vdW-DF2, 0.50 (55%) in r²SCAN+rVV10, 0.35 (39%) in optB88-vdW and 0.16 (18%) in RPBE. On average rev-vdW-DF2 put the 7 from the gas 0.56 eV (77%) too low, the 5 splittings on the surface 0.29 eV (31%) too low and the 3 recombinations 0.28 eV (22%) too high. In rev-vdW-DF2, 29 differences between them of over 0.2 eV (0.87 on average) were 58% off, and 86% had the right sign. So rev-vdW-DF2 missed our pass mark (0.2 eV and 25%, with differences under 50% off and 85% right in sign). RPBE met it. Trends between faces are barely tested. No measured case had a halogen, a precursor or a large ligand, or was on Mo or a silicide.", "In all 26 whole reactions that were checked against tabulated enthalpies (of metal halides, carbonyls and RuO₄), all four methods put the way from the gaseous precursor to the film too far uphill, by a mean 1.6 to 1.9 eV a molecule (47% to 57% of the mean size). Their spread doesn't show this error, and how it's shared among the steps is unknown.", "A random 162 steps were searched again on PET-MAD alone, about three times as hard and from another seed. In rev-vdW-DF2 its top was over 0.1 eV lower (about 14% of a typical barrier) in 24, and that much higher in 11. Only 10 of the lower ones were converged saddles that lead to the products, and those were at most 0.5 eV lower.", "As a test of the program alone, VASP made r²SCAN+rVV10 single points on the same structures for 1099 steps of smaller fragments without spin. Its barriers differed from our DFT code's by a mean 0.004 eV (0.6% of their mean size), and by at most 0.03."], "outcome": "The top is a saddle that was converged on DFT's forces, with a negative curvature along its mode. DFT relaxations from its two sides gave the structures before and after it. Those could stop at 0.05 eV/Å, so either may be a shelf and no true minimum. The saddle's mode hardly changes the reacting Al–C distance, so it's mainly another motion, such as a turn, a slide or an approach to the slab.", "top_above_the_reactants_eV": {"rev-vdW-DF2": 0.79, "r²SCAN+rVV10": 0.87, "optB88-vdW": 0.76, "RPBE": 0.77, "range": "0.11 eV, 14% of their mean size (0.11 eV without RPBE)"}, "top_above_the_free_molecule_eV": {"rev-vdW-DF2": -1.47, "r²SCAN+rVV10": -1.58, "optB88-vdW": -1.43, "RPBE": -0.56, "range": "1.02 eV, 81% of their mean size (0.15 eV without RPBE)", "signs": "agree"}, "reaction_energy_eV": {"rev-vdW-DF2": 0.5, "r²SCAN+rVV10": 0.58, "optB88-vdW": 0.47, "RPBE": 0.45, "range": "0.13 eV, 26% of their mean size (0.11 eV without RPBE)", "signs": "agree"}, "rates": {"about": "By transition-state theory, at kT/h over the highest in free energy of the top and the two sides, with no tunnelling, diffusion or count of equivalent paths. Where two fragments meet, a constant is per site, and is to be multiplied by both coverages. The adsorbate's atoms vibrate harmonically on a rigid slab, with imaginary modes and those under 50 cm⁻¹ raised to that, which understates the entropy of what is loosely bound.", "°C": [200, 300, 400], "forward": {"rev-vdW-DF2_zero_point_change_to_the_top_eV": -0.04, "rev-vdW-DF2_prefactor_over_the_top_at_300_°C_per_s": "9.1e+12", "log10_rate_constant_per_s": {"rev-vdW-DF2": [5.0, 6.4, 7.5], "r²SCAN+rVV10": [4.1, 5.7, 6.8], "optB88-vdW": [5.3, 6.7, 7.7], "RPBE": [5.1, 6.6, 7.6], "range": [1.2, 1.0, 0.9], "range_without_RPBE": [1.2, 1.0, 0.9]}}, "backward": {"rev-vdW-DF2_zero_point_change_to_the_top_eV": 0.0, "rev-vdW-DF2_prefactor_over_the_top_at_300_°C_per_s": "1.5e+12", "log10_rate_constant_per_s": {"rev-vdW-DF2": [9.1, 9.7, 10.0], "r²SCAN+rVV10": [9.1, 9.6, 10.0], "optB88-vdW": [9.2, 9.7, 10.1], "RPBE": [8.8, 9.4, 9.8], "range": [0.4, 0.3, 0.3], "range_without_RPBE": [0.1, 0.1, 0.1]}}, "from_the_gas": {"about": "Of an ideal gas that is trapped at every collision, and then either leaves or takes this step, on 15 sites a nm².", "collisions_per_site_and_s_at_10_Pa": [8300.0, 7600.0, 7000.0], "log10_chance_per_collision": {"rev-vdW-DF2": [0.0, 0.0, 0.0], "r²SCAN+rVV10": [0.0, 0.0, 0.0], "optB88-vdW": [0.0, 0.0, 0.0], "RPBE": [-0.1, -0.5, -1.0], "range": [0.1, 0.5, 1.0], "range_without_RPBE": [0.0, 0.0, 0.0]}}}, "in_rev-vdW-DF2": {"apart": {"AlH2(Cp)*": "Al to 4 Al and 1 Ti; H to 1 Al (×2)", "AlH2*": "Al to 3 Al and 1 Ti; H to 1 Al", "(Cp)*": "C to 1 Al (×2)"}, "along_the_path": {"before": {"eV_against_the_top_on_the_structures_mesh": -0.8, "parting_Al1–C4_Å": 2.12, "bonded": "Al to 4 Al and 1 Ti; H to 1 Al (×2)"}, "top": {"eV_against_the_top_on_the_structures_mesh": 0.0, "parting_Al1–C4_Å": 2.19, "bonded": "Al to 3 Al and 1 Ti; H to 1 Al"}, "after": {"eV_against_the_top_on_the_structures_mesh": -0.28, "parting_Al1–C4_Å": 3.31, "bonded": "Al to 4 Al and 1 Ti; C to 1 Al (×2); H to 1 Al"}}, "at_the_top": {"bonds_to_the_slab_Å": {"Al1–Al(s)": [2.65, 2.92, 3.03], "Al1–Ti(s)": [2.79], "H12–Al(s)": [1.72]}, "own_bonds_Å": {"Al1–C4": 2.19, "C2–C4": 1.44, "C4–C6": 1.46, "C6–C8": 1.39, "C2–C10": 1.39, "C8–C10": 1.44, "Al1–H12": 1.82, "Al1–H13": 1.63}, "bader_charge_e": -0.95, "bader_charges_e": {"Al1": 1.35, "C2": -0.04, "C4": -0.43, "C6": -0.14, "C8": -0.14, "C10": -0.19}, "work_function_eV": {"clean": 4.3, "with_it": 4.24}, "d_band_centre_of_the_bonded_atoms_when_clean_eV": 1.23, "largest_move_of_a_slab_atom_Å": 0.14, "wavenumbers_cm-1": "48i 52 65 104 142 167 176 193 294 400 505 575 598 609 711 731 763 817 821 858 868 966 996 1035 1043 1051 1101 1229 1309 1363 1366 1401 1441 1689 3051 3071 3107 3124 3128", "structure_Å": "Al1 0.00 0.00 1.48; C2 2.59 1.01 2.90; H3 3.22 0.13 3.04; C4 1.16 1.03 3.04; H5 0.65 0.36 3.75; C6 0.74 2.40 2.84; H7 -0.27 2.79 2.96; C8 1.87 3.16 2.52; H9 1.89 4.23 2.31; C10 3.02 2.29 2.57; H11 4.06 2.62 2.54; H12 0.98 -1.51 1.76; H13 -1.30 -0.43 2.35; Ti(s) -0.28 0.27 -1.28; Al(s) -1.67 -1.86 -0.04; Al(s) 1.04 2.45 0.03; Al(s) 1.13 -1.97 0.11"}}, "notes": ["No barrier was sought between the gas and its adsorbed state."], "run_times": ["a search for a fragment's poses with the learned potential PET-MAD (97 atoms): 757 s on 16 vCPUs (AMD EPYC).", "a search for a step's saddles with the learned potential PET-MAD (97 atoms): 2,452 s on 16 vCPUs (AMD EPYC).", "rev-vdW-DF2 search for a saddle and its ends in our DFT code, with the learned potential PET-MAD choosing the steps, 2 runs (97 atoms): 606 to 717 s each on 16 vCPUs (AMD EPYC).", "rev-vdW-DF2 relaxation of a slab in our DFT code (84 atoms): 22 s on 16 vCPUs (AMD EPYC).", "rev-vdW-DF2 single point on a slab in our DFT code, with a search for lower electronic states, 3 runs (84 to 97 atoms): 16 to 228 s each on 16 vCPUs (AMD EPYC).", "r²SCAN+rVV10 single point on a slab in our DFT code, with a search for lower electronic states, 2 runs (84 to 97 atoms): 87 to 167 s each on 16 vCPUs (AMD EPYC, Intel Xeon).", "optB88-vdW single point on a slab in our DFT code, with a search for lower electronic states, 2 runs (84 to 97 atoms): 23 to 53 s each on 16 vCPUs (AMD EPYC, Intel Xeon).", "RPBE single point on a slab in our DFT code, with a search for lower electronic states, 2 runs (84 to 97 atoms): 21 to 63 s each on 16 vCPUs (AMD EPYC, Intel Xeon).", "searches for saddles and their ends with a learned potential, and not DFT (97 atoms): 23 s on one shared H100.", "rev-vdW-DF2 force constants of an adsorbate by finite differences in our DFT code, 3 runs (97 atoms): 376 to 1,232 s each on 16 vCPUs (AMD EPYC, Intel Xeon)."]}